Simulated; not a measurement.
{"formula": "Zn2Sn2Sb3P", "space_group": "C2", "property": "surface energy and band edges", "of": {"face": "(1 1 0)", "terminations": ["half a plane of Zn, with Sb at 0.51 Å beneath it as cut", "half a plane of Zn, with Sb at 0.73 Å and Sn at 1.66 Å beneath it as cut"]}, "method": {"name": "r²SCAN+rVV10 on a slab, with HSE06 for the band edges that are marked so", "program": "dft", "known_error": "We haven't tested such a face's values against measurement."}, "notes": ["The surface stress is rough: in our test on one face of a metal, it went from 0.8 to 1.9 N/m with the mesh and the thickness.", "The cut leaves half of one plane on each side, and a face that ends in a whole plane can have very different values.", "The cut breaks 6.0 Zn–Sb (2.62 to 2.66 Å), 2.4 Sn–Sb (2.80 Å) and 1.2 Zn–P (2.36 Å) bonds per nm², for the two new faces together.", "The slab's two sides differ, so its energy and stress are their means, and any pair of numbers is in the order of the terminations.", "The slab is bare and stoichiometric. A learned potential (PET-OMat) chose its cut and starting positions, from which r²SCAN+rVV10 relaxed it, with its middle held. A reconstruction may have been missed.", "The remaining notes are on the crystal's structure and ground state.", "The ground state's two gaps alone don't show whether spin–orbit coupling has inverted the bands.", "With spin–orbit coupling a gap in r²SCAN+rVV10 is usually too narrow, unless the bands are inverted, so it needn't be nearer the real one than the gap without."], "caution": "Some of these results are doubtful; see the notes after them.", "values": {"mean_surface_energy_J_per_m2": 0.76, "ionisation_energy_eV": null, "electron_affinity_eV": null, "mean_tensile_surface_stress_averaged_over_directions_N_per_m": 1.1, "outer_atoms_move_out_from_slab_middle_A": [{"Zn": -0.86}, {"Zn": -1.07}]}, "structure": {"cell": {"a": 13.663, "b": 6.126, "c": 6.108, "beta": 116.38}, "sites": [["Zn", "4c", 0.1148, 0, 0.8399], ["Sn", "4c", 0.1212, 0.4611, 0.3856], ["Sb", "2a", 0, 0.7525, 0], ["Sb", "4c", 0.2494, 0.7282, 0.7824], ["P", "2b", 0, 0.2131, 0.5]], "relaxed_in": "r²SCAN+rVV10", "starting_structure": "a calculated one from the Open Quantum Materials Database", "slab": {"atoms": 64, "thickness_A": 21.9, "surface_cell": {"a": 6.11, "b": 13.69, "gamma": 89.8}}}, "ground_state": {"method": "r²SCAN+rVV10", "program": "dft", "energy_above_hull_meV_per_atom": 21, "magnetic_order": "none"}, "notes_on_the_results": {"notes": ["Once relaxed, the slab seems to have an electric field inside, which tilts its levels from one face to the other. So its levels are unreliable, and aren't given as values.", "Relaxing moves Zn atoms by up to 1.2 Å, so the values are of a face that has rearranged, and may no longer end as it was cut.", "The slab has no gap, because its faces have states of their own or charge passes between them. Moments or a larger reconstruction could open a gap and lower the energy.", "The values leave out spin–orbit coupling, which takes the crystal's gap from 0.31 to 0.18 eV, and can move both band edges. If it inverts the bands, the real face may have states that cross the gap.", "Another cut of this face, which the learned potential puts about as low or lower, wasn't calculated to the end or failed a check.", "The remaining notes are on the crystal's structure and ground state.", "In r²SCAN+rVV10, a gap as narrow as this crystal's is often half the real one, or less."]}, "run_times": {"this_property": ["The learned potential PET-OMat, first guess at the structure, which DFT may not use (8 atoms): 12 s on 4 vCPUs (Intel Xeon).", "The learned potential PET-OMat, screening and relaxations of candidate slabs, 4 runs (at most 128 atoms): from 47 s (1 face) to 3.1 min (15 faces) on 16 vCPUs, summing to 5.6 min.", "r²SCAN+rVV10 single point, 31 runs: from 19 s (16 atoms, 105 k-points) to 6.6 min (64 atoms, 40 k-points, cell with vacuum) on 16 vCPUs (AMD EPYC), summing to 53 min.", "r²SCAN+rVV10 single point, 2 runs (8 atoms, 140 k-points): 41 to 42 s each on 4 vCPUs (AMD EPYC).", "r²SCAN+rVV10 relaxation in a fixed cell, 12 runs (cell with vacuum): from 42 s (24 atoms, 12 k-points, 6 steps) to 4.8 min (64 atoms, 18 k-points, 7 steps) on 16 vCPUs (AMD EPYC), summing to 26 min.", "HSE06 single point with band energies (8 atoms, 75 k-points, bands at 2 k-points): 33 s on 16 vCPUs (AMD EPYC).", "r²SCAN+rVV10 single point with band energies (8 atoms, 75 k-points, bands at 1 k-point): 17 s on 4 vCPUs (AMD EPYC).", "r²SCAN+rVV10 single point with band energies, 3 runs (64 atoms, cell with vacuum): from 2.5 min (15 k-points, bands at 14 k-points) to 3.5 min (12 k-points, bands at 17 k-points) on 16 vCPUs (AMD EPYC), summing to 9.2 min.", "HSE06 single point, 2 runs (cell with vacuum): 15 min (24 atoms, 12 k-points) and 74 min (48 atoms, 6 k-points) on 16 vCPUs (AMD EPYC).", "HSE06 single point, 3 runs (48 atoms, cell with vacuum): from 39 min (6 k-points) to 62 min (8 k-points) on 32 vCPUs (AMD EPYC), summing to 2.6 h.", "Together these used 131 vCPU-hours.", "These runs were for 6 cuts of its faces together."]}}